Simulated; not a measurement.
{"formula": "P2O5", "space_group": "Fdd2", "property": "shifts of the vibrations at Γ with pressure", "method": {"name": "harmonic modes at Γ, from force constants by perturbation theory in r²SCAN, in cells with 2% less and more volume, with the shape and atoms relaxed", "program": "The DFT code, with our own scripts for the modes and their slopes", "known_error": "In our tests on 14 insulators without moments, half of 62 measured slopes, all under 10 cm⁻¹ per GPa, were met within 0.4, and nine in ten within 1.1."}, "notes": ["A Grüneisen parameter is −d ln ν/d ln V, and a slope is that times the frequency over the bulk modulus, both at zero pressure and 0 K.", "In our tests, two codes' Grüneisen parameters differed by up to 0.15 for lines above 170 cm⁻¹, and mostly by up to 0.4 for those from 90 to 150, and none under 90 was compared. For a line near 90 cm⁻¹ that pressure softens fast, they were −5.9 and −4.4.", "Polar modes are taken at their transverse frequencies.", "The remaining notes are on the crystal's structure and ground state.", "A real form can lie above another if it is made at high pressure or temperature. DFT can also misrank two forms, as r²SCAN puts rutile above anatase, and hcp Co above bcc.", "The gap in r²SCAN is typically 20 to 30% too narrow, by our tests."], "structure": {"cell": {"a": 8.137, "b": 16.367, "c": 5.32}, "sites": [["P", "16b", 0.0802, 0.0753, 0], ["O", "8a", 0, 0, 0.1431], ["O", "16b", 0.0709, 0.3637, 0.4746], ["O", "16b", 0.0842, 0.3062, 0.0188]], "relaxed_in": "r²SCAN", "starting_structure": "a measured one from the Crystallography Open Database"}, "values": {"highest_mode_slope_cm-1_per_GPa": 0.2, "highest_mode_gruneisen_parameter": 0.01, "least_gruneisen_parameter_of_modes_from_50_cm-1": -0.5, "modes": [{"frequency_cm-1": 85, "symmetry": "B1", "allowed_in": "Raman and infrared", "gruneisen_parameter": 0.9, "slope_cm-1_per_GPa": 2.3, "kinetic_energy_and_motion": "O 66%, P 34%"}, {"frequency_cm-1": 129, "symmetry": "A1", "allowed_in": "Raman and infrared", "gruneisen_parameter": 2.3, "slope_cm-1_per_GPa": 9.0, "kinetic_energy_and_motion": "O 68%, P 32%"}, {"frequency_cm-1": 131, "symmetry": "B1", "allowed_in": "Raman and infrared", "gruneisen_parameter": 0.5, "slope_cm-1_per_GPa": 1.9, "kinetic_energy_and_motion": "O 97%"}, {"frequency_cm-1": 136, "symmetry": "B2", "allowed_in": "Raman and infrared", "gruneisen_parameter": -0.5, "slope_cm-1_per_GPa": -2.2, "kinetic_energy_and_motion": "O 93%"}, {"frequency_cm-1": 145, "symmetry": "A2", "allowed_in": "Raman", "gruneisen_parameter": -0.5, "slope_cm-1_per_GPa": -2.2, "kinetic_energy_and_motion": "O 91%"}, {"frequency_cm-1": 152, "symmetry": "A2", "allowed_in": "Raman", "gruneisen_parameter": 0.6, "slope_cm-1_per_GPa": 2.9, "kinetic_energy_and_motion": "O 81%, P 19%"}, {"frequency_cm-1": 158, "symmetry": "A1", "allowed_in": "Raman and infrared", "gruneisen_parameter": 0.9, "slope_cm-1_per_GPa": 4.2, "kinetic_energy_and_motion": "O 90%"}, {"frequency_cm-1": 208, "symmetry": "B2", "allowed_in": "Raman and infrared", "gruneisen_parameter": 0.34, "slope_cm-1_per_GPa": 2.2, "kinetic_energy_and_motion": "O 88%"}, {"frequency_cm-1": 232, "symmetry": "A1", "allowed_in": "Raman and infrared", "gruneisen_parameter": 0.64, "slope_cm-1_per_GPa": 4.6, "kinetic_energy_and_motion": "O 97%"}, {"frequency_cm-1": 239, "symmetry": "B1", "allowed_in": "Raman and infrared", "gruneisen_parameter": 0.71, "slope_cm-1_per_GPa": 5.2, "kinetic_energy_and_motion": "O 85%"}, {"frequency_cm-1": 286, "symmetry": "A2", "allowed_in": "Raman", "gruneisen_parameter": 0.19, "slope_cm-1_per_GPa": 1.7, "kinetic_energy_and_motion": "O 55%, P 45%"}, {"frequency_cm-1": 318, "symmetry": "B1", "allowed_in": "Raman and infrared", "gruneisen_parameter": 0.08, "slope_cm-1_per_GPa": 0.8, "kinetic_energy_and_motion": "O 81%, P 19%"}, {"frequency_cm-1": 345, "symmetry": "B2", "allowed_in": "Raman and infrared", "gruneisen_parameter": 0.4, "slope_cm-1_per_GPa": 4.3, "kinetic_energy_and_motion": "O 60%, P 40%"}, {"frequency_cm-1": 356, "symmetry": "A2", "allowed_in": "Raman", "gruneisen_parameter": 0.39, "slope_cm-1_per_GPa": 4.3, "kinetic_energy_and_motion": "O 90%"}, {"frequency_cm-1": 399, "symmetry": "A1", "allowed_in": "Raman and infrared", "gruneisen_parameter": 0.27, "slope_cm-1_per_GPa": 3.3, "kinetic_energy_and_motion": "O 58%, P 42%"}, {"frequency_cm-1": 439, "symmetry": "B2", "allowed_in": "Raman and infrared", "gruneisen_parameter": -0.1, "slope_cm-1_per_GPa": -1.4, "kinetic_energy_and_motion": "O 70%, P 30%"}, {"frequency_cm-1": 445, "symmetry": "B2", "allowed_in": "Raman and infrared", "gruneisen_parameter": 0.13, "slope_cm-1_per_GPa": 1.8, "kinetic_energy_and_motion": "O 87%"}, {"frequency_cm-1": 457, "symmetry": "B1", "allowed_in": "Raman and infrared", "gruneisen_parameter": 0.25, "slope_cm-1_per_GPa": 3.5, "kinetic_energy_and_motion": "O 68%, P 32%"}, {"frequency_cm-1": 479, "symmetry": "A2", "allowed_in": "Raman", "gruneisen_parameter": -0.03, "slope_cm-1_per_GPa": -0.4, "kinetic_energy_and_motion": "O 91%"}, {"frequency_cm-1": 497, "symmetry": "B2", "allowed_in": "Raman and infrared", "gruneisen_parameter": 0.3, "slope_cm-1_per_GPa": 4.6, "kinetic_energy_and_motion": "O 86%"}, {"frequency_cm-1": 520, "symmetry": "A1", "allowed_in": "Raman and infrared", "gruneisen_parameter": 0.0, "slope_cm-1_per_GPa": 0.0, "kinetic_energy_and_motion": "O 85%"}, {"frequency_cm-1": 528, "symmetry": "B1", "allowed_in": "Raman and infrared", "gruneisen_parameter": 0.12, "slope_cm-1_per_GPa": 1.9, "kinetic_energy_and_motion": "O 53%, P 47%"}, {"frequency_cm-1": 581, "symmetry": "A2", "allowed_in": "Raman", "gruneisen_parameter": 0.31, "slope_cm-1_per_GPa": 5.6, "kinetic_energy_and_motion": "O 77%, P 23%"}, {"frequency_cm-1": 669, "symmetry": "B1", "allowed_in": "Raman and infrared", "gruneisen_parameter": 0.15, "slope_cm-1_per_GPa": 3.0, "kinetic_energy_and_motion": "O 71%, P 29%"}, {"frequency_cm-1": 693, "symmetry": "A1", "allowed_in": "Raman and infrared", "gruneisen_parameter": 0.2, "slope_cm-1_per_GPa": 4.2, "kinetic_energy_and_motion": "O 76%, P 24%"}, {"frequency_cm-1": 760, "symmetry": "A2", "allowed_in": "Raman", "gruneisen_parameter": 0.24, "slope_cm-1_per_GPa": 5.6, "kinetic_energy_and_motion": "P 58%, O 42%; stretches P–O"}, {"frequency_cm-1": 793, "symmetry": "B2", "allowed_in": "Raman and infrared", "gruneisen_parameter": 0.21, "slope_cm-1_per_GPa": 5.1, "kinetic_energy_and_motion": "P 79%, O 21%; stretches P–O"}, {"frequency_cm-1": 815, "symmetry": "A2", "allowed_in": "Raman", "gruneisen_parameter": 0.24, "slope_cm-1_per_GPa": 5.9, "kinetic_energy_and_motion": "P 71%, O 29%; stretches P–O"}, {"frequency_cm-1": 817, "symmetry": "A1", "allowed_in": "Raman and infrared", "gruneisen_parameter": 0.21, "slope_cm-1_per_GPa": 5.2, "kinetic_energy_and_motion": "P 73%, O 27%; stretches P–O"}, {"frequency_cm-1": 904, "symmetry": "B2", "allowed_in": "Raman and infrared", "gruneisen_parameter": 0.28, "slope_cm-1_per_GPa": 7.8, "kinetic_energy_and_motion": "O 79%, P 21%; stretches P–O"}, {"frequency_cm-1": 943, "symmetry": "B1", "allowed_in": "Raman and infrared", "gruneisen_parameter": 0.5, "slope_cm-1_per_GPa": 14.6, "kinetic_energy_and_motion": "O 84%, P 16%; stretches P–O"}, {"frequency_cm-1": 946, "symmetry": "A1", "allowed_in": "Raman and infrared", "gruneisen_parameter": 0.5, "slope_cm-1_per_GPa": 14.4, "kinetic_energy_and_motion": "O 82%, P 18%; stretches P–O"}, {"frequency_cm-1": 1071, "symmetry": "B1", "allowed_in": "Raman and infrared", "gruneisen_parameter": 0.07, "slope_cm-1_per_GPa": 2.2, "kinetic_energy_and_motion": "O 77%, P 23%; stretches P–O"}, {"frequency_cm-1": 1117, "symmetry": "B2", "allowed_in": "Raman and infrared", "gruneisen_parameter": 0.23, "slope_cm-1_per_GPa": 8.0, "kinetic_energy_and_motion": "O 100%; stretches P–O"}, {"frequency_cm-1": 1164, "symmetry": "A2", "allowed_in": "Raman", "gruneisen_parameter": 0.3, "slope_cm-1_per_GPa": 10.8, "kinetic_energy_and_motion": "O 84%, P 16%; stretches P–O"}, {"frequency_cm-1": 1340, "symmetry": "B2", "allowed_in": "Raman and infrared", "gruneisen_parameter": 0.05, "slope_cm-1_per_GPa": 2.0, "kinetic_energy_and_motion": "O 60%, P 40%; stretches P–O"}, {"frequency_cm-1": 1348, "symmetry": "B1", "allowed_in": "Raman and infrared", "gruneisen_parameter": 0.01, "slope_cm-1_per_GPa": 0.4, "kinetic_energy_and_motion": "O 61%, P 39%; stretches P–O"}, {"frequency_cm-1": 1352, "symmetry": "A2", "allowed_in": "Raman", "gruneisen_parameter": 0.08, "slope_cm-1_per_GPa": 3.3, "kinetic_energy_and_motion": "O 59%, P 41%; stretches P–O"}, {"frequency_cm-1": 1362, "symmetry": "A1", "allowed_in": "Raman and infrared", "gruneisen_parameter": 0.01, "slope_cm-1_per_GPa": 0.2, "kinetic_energy_and_motion": "O 60%, P 40%; stretches P–O"}], "bulk_modulus_GPa": 33, "percent_change_of_axes_for_1_percent_of_volume": {"a": -0.06, "b": 0.15, "c": 0.91}}, "measured": ["Measured on P2O5 (amorphous): bulk modulus 24.8 GPa (293 K).", "Measured on P2O5 (amorphous): bulk modulus 25.3 GPa."], "ground_state": {"method": "r²SCAN", "program": "dft", "energy_above_hull_meV_per_atom": 7, "magnetic_order": "none"}, "notes_on_the_results": {"notes": ["A separate calculation of its harmonic spectrum, by frozen waves, found no imaginary mode at its own wavevectors.", "The remaining notes are on the crystal's structure and ground state.", "The crystal lies 7 meV per atom above another structure of this formula, a measured one (COD 2003536) in space group Pnma, whose strongest bonds, judged by their lengths, form layers."]}, "run_times": {"this_property": ["r²SCAN relaxation in a fixed cell, 6 runs (14 atoms, 240 k-points): from 7 s (1 step) to 17 s (6 steps) on 16 vCPUs (AMD EPYC), summing to 78 s.", "r²SCAN DFPT Γ-point phonons with their ground state, 3 runs (14 atoms, 48 k-points): 11 to 44 s each on 16 vCPUs, summing to 68 s.", "Together these used 39 vCPU-minutes."]}}